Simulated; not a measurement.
{"formula": "Ba2CaWO6", "space_group": "I4/m", "property": "point defect", "of": {"defect": "N on O's site", "site": ["O", "4e", 0, 0, 0.2716]}, "method": {"name": "DD-RSH-CAM supercell at one k-point, with the atoms held where r²SCAN left them after a search in PBEsol, and corrected for its size", "program": "VASP 6.6.1, with our DFT code for the band gap and the permittivities, and pydefect 0.10.1 for the correction", "known_error": "Four deep acceptors' levels were 0.4 to 1.2 eV deeper than measured."}, "notes": ["The remaining notes are on the crystal's structure and ground state.", "In a wide-gap oxide of Ti, V, Nb, Ta, Mo or W, the gap in r²SCAN is typically 0 to 15% below the measured edge of absorption, by our tests."], "caution": "Some of these results are doubtful; see the notes after them.", "values": {"host_band_gap_eV": 5.58, "stable_charges": [3, 2, 1, -1], "further_charges_may_be_stable": true, "transition_levels": [{"charges": "+3/+2", "above_valence_band_eV": 1.64, "below_conduction_band_eV": 3.94}, {"charges": "+2/+1", "above_valence_band_eV": 2.67, "below_conduction_band_eV": 2.91}, {"charges": "+1/-1", "above_valence_band_eV": 2.83, "below_conduction_band_eV": 2.75}]}, "structure": {"cell": {"a": 5.928, "c": 8.44}, "sites": [["Ba", "4d", 0, 0.5, 0.25], ["Ca", "2a", 0, 0, 0], ["W", "2b", 0, 0, 0.5], ["O", "4e", 0, 0, 0.2716], ["O", "8h", 0.2442, 0.2998, 0]], "relaxed_in": "r²SCAN", "starting_structure": "a measured one from the Crystallography Open Database"}, "ground_state": {"method": "r²SCAN", "program": "our DFT code", "energy_above_hull_meV_per_atom": 0, "magnetic_order": "none"}, "notes_on_the_results": {"notes": ["Charges from +3 to −1 were calculated, in a supercell of 60 atoms whose images lie 10.3 Å apart. There, at one mean-value k-point, away from Γ, VASP relaxed 17 defect structures with PBEsol, and then, with r²SCAN, the best at each charge that the defect held. A relaxation stops, often at its first step in the second functional, once it is predicted to gain under 4 meV more in the first or 8 meV in the second, and that gain is counted. One that runs out of steps may have up to 50 meV left. The size correction (after Kumagai and Oba) uses a static permittivity of 24 to 27 by axis. Of two sites it is on the one that is lowest at a charge of −1, by 0.03 eV in PBEsol. Its other charges were started only there, and on another site its levels may differ.", "VASP then ran DD-RSH-CAM on five of the defect's structures and on the perfect cell, with the atoms held. Those are the states that were stable in r²SCAN or might become so, and the hybrid hasn't tested any other charge. The valence-band top is the perfect cell's highest level, moved by r²SCAN's step from its k-point to the true top, and the gap of 5.6 eV is DD-RSH-CAM's by our DFT code. These values leave out spin–orbit coupling, which narrows the ground state's gap by 0.02 eV. DD-RSH-CAM's share of exact exchange falls from 100% at short range to 24% at long range, which is the inverse of the crystal's electronic permittivity, and is half way between at 0.3 Å. Where a band edge is made of d levels whose shell isn't full, DD-RSH-CAM's gap can be far too wide: by 1 to 3 eV in the monoxides from MnO to NiO (Liu et al., 2020, J. Phys.: Condens. Matter 32, 015502). In our tests it is 0.7 eV too wide in TiO₂, whose shell is empty, and in LiCoO₂, whose cobalt has no moment, it is 6.5 eV where HSE06 gives 4.2.", "As the Fermi level rises through the gap, the defect's charge goes from +3 to +2, then +1, then −1. (+3/+2) lies 1.64 eV above the valence-band top and 3.94 eV below the conduction-band bottom. (+2/+1) lies 2.67 eV above the valence-band top and 2.91 eV below the conduction-band bottom. (+1/−1) lies 2.83 eV above the valence-band top and 2.75 eV below the conduction-band bottom. It takes more than one electron at once (negative U), and there the charge 0 lies 0.14 eV higher.", "Counting from the valence-band top, the study from r²SCAN's energies, in HSE06's gap of 4.3 eV, has (+3/+2) at 0.61 eV; (+2/+1) at 1.63 eV; (+1/−1) at 1.85 eV. That puts (+3/+2) 3.71 eV, (+2/+1) 2.69 eV and (+1/−1) 2.48 eV below HSE06's conduction-band bottom.", "At a charge of −1, it has 1 W at 1.81 Å and 1 Ca at 2.33 Å, where O had 1 W at 1.93 Å and 1 Ca at 2.29 Å. At a charge of +1, it has 1 O at 1.52 Å and 1 W at 1.93 Å, where O had 1 W at 1.93 Å and 1 Ca at 2.29 Å (of which 1 Ca is now 2.55 Å away), and lies 0.7 Å off the site. At a charge of +2, with one unpaired electron and 62% of the atoms' spin on one N, it has 1 O at 1.37 Å and 1 W at 2.04 Å, where O had 1 W at 1.93 Å and 1 Ca at 2.29 Å (of which 1 Ca is now 2.67 Å away), and lies 0.9 Å off the site. At a charge of +3, it has 2 O at 1.45 to 1.50 Å and 1 W at 1.98 Å, where O had 1 W at 1.93 Å and 1 Ca at 2.29 Å (of which 1 Ca is now 2.83 Å away), and lies 0.9 Å off the site, and 2 O atoms have moved 0.7 Å towards the defect's site.", "At a charge of +3, DD-RSH-CAM leaves a force of 1.3 eV/Å, net of any in the perfect cell, on an atom, so that state might gain up to some tenths of an eV by relaxing.", "No charge more positive than +3 was calculated, though it may reach one, so a level may be missing. Only the nearest neighbours are listed, so longer bonds may be left out.", "In the study in r²SCAN, the last hole at a charge of +3 is bound hardly more deeply, if at all, than one that traps itself in the perfect crystal, which gains 0.68 eV with its self-interaction avoided. So it may belong or pass to the host, and that charge may not be stable."]}, "run_times": {"this_property": ["Our DFT code, r²SCAN DFPT permittivity and Born charges with their ground state (10 atoms, 4×4×4 k-mesh, further k-points of its own for the field's response): 8 s on 16 vCPUs (AMD EPYC).", "Our DFT code, RPA@r²SCAN dielectric matrix at one q-point with its ground state (10 atoms, 4 k-points, 1,331 empty bands, 150 eV screening cutoff): 17 s on 16 vCPUs (AMD EPYC).", "Our DFT code, DD-RSH-CAM single point (10 atoms, 4×4×4 k-mesh): 26 s on 16 vCPUs (AMD EPYC).", "Our DFT code, DD-RSH-CAM's screened stand-in single point with band energies (10 atoms, 4×4×4 k-mesh, bands at 1 k-point): 30 s on 16 vCPUs (AMD EPYC).", "Our DFT code, HSE06 single point with band energies (10 atoms, 4×4×4 k-mesh, bands at 1 k-point): 28 s on 16 vCPUs (AMD EPYC).", "Our DFT code, r²SCAN single point with band energies (10 atoms, 5×5×5 k-mesh, bands at 4 k-points): 5 s on 4 vCPUs (AMD EPYC).", "Our DFT code, r²SCAN DFPT Γ-point phonons, permittivity and Born charges with their ground state (10 atoms, 4×4×4 k-mesh, further k-points of its own for the field's response): 15 s on 16 vCPUs (AMD EPYC).", "pydefect, finite-size charge corrections, 22 runs: 1 to 3 s each on 4 vCPUs (AMD EPYC), summing to 46 s.", "Its runs, timed or not, include those on the perfect crystal, and the semilocal search for the defect's structures."]}}